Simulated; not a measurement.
{"formula": "Cu14AuZn", "space_group": "Amm2", "property": "Bader charges", "method": {"name": "r²SCAN, with Bader's analysis of the density", "program": "our DFT code", "known_error": "In our tests on over 100 crystals, our DFT code's and VASP's mean charges of an element differed by 0.01 e in the median, and by about 0.3 e at most, in perchlorates, where our DFT code's match a calculation with all the electrons."}, "notes": ["Sites are numbered by element in the order of the structure's list, and are given only where an element's atoms differ by 0.05 e or more.", "A Bader charge is not an oxidation state: in a salt it's usually smaller, and in an alloy it also counts how the atoms share the space.", "Our own script averages the atoms' charges, and gives any maximum of the density on a bond between two like atoms of a non-metal or metalloid to those atoms.", "Electrons between the atoms, as in an electride, count as an atom's unless the density has a maximum there.", "The values leave out spin–orbit coupling."], "values": {"mean_charges_e": {"Cu": 0.02, "Au": -0.65, "Zn": 0.35}, "charges_of_unlike_sites_e": {"Cu1": 0.0, "Cu2": 0.0, "Cu3": 0.04, "Cu4": -0.02, "Cu5": 0.0, "Cu6": 0.06, "Cu7": 0.03}, "mean_basin_volumes_Å3": {"Cu": 11.7, "Au": 17.6, "Zn": 11.2}}, "structure": {"cell": {"a": 8.403, "b": 5.144, "c": 8.889}, "sites": [["Cu", "2a", 0, 0, 0], ["Cu", "2a", 0, 0, 0.4989], ["Cu", "4c", 0.2421, 0, 0.6633], ["Cu", "4c", 0.2474, 0, 0.1651], ["Cu", "4d", 0, 0.2483, 0.2486], ["Cu", "4e", 0.5, 0.2499, 0.583], ["Cu", "8f", 0.2414, 0.2469, 0.4174], ["Au", "2b", 0.5, 0, 0.8332], ["Zn", "2b", 0.5, 0, 0.3334]], "relaxed_in": "r²SCAN", "starting_structure": "a calculated one from the Alexandria database"}, "ground_state": {"method": "r²SCAN", "program": "our DFT code", "energy_above_hull_meV_per_atom": 20, "magnetic_order": "none"}, "run_times": {"this_property": ["Our DFT code, r²SCAN single point with Bader charges (16 atoms, 1,080 k-points): 3.1 min on 16 vCPUs (Intel Xeon)."]}}